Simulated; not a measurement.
{"formula": "C24H31BN9Tl", "space_group": "R3m", "property": "Bader charges", "method": {"name": "r²SCAN+rVV10, with Bader's analysis of the density", "program": "our DFT code", "known_error": "In our tests on over 100 crystals, our DFT code's and VASP's mean charges of an element differed by 0.01 e in the median, and by about 0.3 e at most, in perchlorates, where our DFT code's match a calculation with all the electrons."}, "notes": ["Sites are numbered by element in the order of the structure's list, and are given only where an element's atoms differ by 0.05 e or more.", "A Bader charge is not an oxidation state: in a salt it's usually smaller, and in an alloy it also counts how the atoms share the space.", "Our own script averages the atoms' charges, and gives any maximum of the density on a bond between two like atoms of a non-metal or metalloid to those atoms.", "The values leave out spin–orbit coupling.", "The remaining notes are on the crystal's structure and ground state.", "In a crystal of molecules, the gap in r²SCAN+rVV10 was typically 35 to 45% narrower than by G₀W₀ in our tests."], "structure": {"cell": {"a": 16.663, "c": 7.97}, "sites": [["Tl", "3a", 0, 0, -0.0076], ["B", "3a", 0, 0, 0.4485], ["C", "9b", 0.0864, 0.9136, 0.5033], ["C", "9b", 0.1133, 0.8867, 0.2409], ["C", "9b", 0.118, 0.882, 0.9261], ["C", "9b", 0.1273, 0.8727, 0.4123], ["C", "9b", 0.1449, 0.8551, 0.0907], ["C", "9b", 0.1721, 0.8279, 0.4805], ["C", "18c", 0.1007, 0.3514, 0.0964], ["N", "9b", 0.0512, 0.9488, 0.3944], ["N", "9b", 0.0673, 0.9327, 0.2331], ["N", "9b", 0.2091, 0.7909, 0.5379], ["H", "3a", 0, 0, 0.5993], ["H", "9b", 0.0805, 0.9195, 0.6368], ["H", "9b", 0.143, 0.857, 0.8231], ["H", "18c", 0.023, 0.3818, 0.7499], ["H", "18c", 0.0428, 0.1931, 0.9143], ["H", "18c", 0.1167, 0.3907, 0.2131], ["H", "18c", 0.128, 0.4009, -0.0072]], "relaxed_in": "r²SCAN+rVV10", "starting_structure": "a measured one from the Crystallography Open Database"}, "values": {"mean_charges_e": {"Tl": 0.77, "B": 2.2, "C": 0.26, "N": -1.05, "H": 0.01}, "charges_of_unlike_sites_e": {"C1": 0.51, "C2": 0.56, "C3": -0.05, "C4": 0.1, "C5": 0.12, "C6": 0.91, "C7": -0.02, "N1": -1.08, "N2": -0.78, "N3": -1.3, "H1": -0.62, "H2": 0.13, "H3": 0.01, "H4": 0.02, "H5": 0.03, "H6": 0.01, "H7": 0.02}, "mean_basin_volumes_Å3": {"Tl": 32.6, "B": 1.8, "C": 8.9, "N": 17.0, "H": 7.1}}, "ground_state": {"method": "r²SCAN+rVV10", "program": "our DFT code", "energy_above_hull_meV_per_atom": 193, "magnetic_order": "none"}, "notes_on_the_results": {"notes": ["The basins leave out 3% of the cell, where the density is under 0.001 electrons per bohr³."]}, "run_times": {"this_property": ["Our DFT code, r²SCAN+rVV10 single point with Bader charges (66 atoms, 80 k-points): 36 s on 16 vCPUs (AMD EPYC)."]}}